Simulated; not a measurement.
{"material": "amorphous SiO₂/largely crystalline HfO₂ with an oxide layer of 50% Ce and 50% Yb, at 3.6×10¹⁴ cations/cm²", "family": "thinner and thicker dipole layers between amorphous silica and largely crystalline hafnia", "design": {"dopant": "Ce", "codopant": "Yb", "share": 50, "cations": 4}, "added_cations_1e14_per_cm2": {"Ce": 1.81, "Yb": 1.81}, "method": "Learned potentials made this structure. NEP89 quenched the two films, and PET-MAD relaxed them, and then, with every mass set to 25 u, melted the middle of the stack at 5000 K, held it at 3200 K for 4.5 ps, cooled it to 1400 K in 9 ps and then to 100 K, and relaxed it. r²SCAN in VASP at 420 eV (PAW, Γ point, dipole correction) then relaxed it for up to 12 steps, towards 0.12 eV/Å. Atoms tagged 0 stayed where the potentials put them, and those tagged 2 moved as one body. A threshold shift is the vacuum step of a blank, which is the same stack with a layer of HfO₂, less this stack's. The learned potential is poor for open 4f shells, so it melted Lu in place of Yb, and only the DFT relaxation tells the two apart. There Yb is trivalent, with its 4f electrons held in the core, so their levels are left out of the gap. Our DFT code has no PAW file of Eu, Gd or Yb with 4f in the core, so VASP calculated these cells. The undoped ones are our DFT code's. The blank's layer has as many cations as this one. What HSE06 adds to the blank is taken from a blank with eight. No cell was tested for whether bonds still join the silica to the hafnia.", "check_against_measurements": "At this dose the method failed its check. With La, Al and Y, mean shifts from the blank were 0.165 V off, where predicting no shift gives 0.166, though the three came out in the measured order. From the stack with no layer, which wasn't the check's zero, they were 0.05 V off. The measured values were interpolated or scaled from other doses, and the other elements and quantities are unchecked at this one. No measured shift was compared for Ce. No measured shift was compared for Yb.", "limits": "There is no silicon channel, gate metal or fixed charge, and the layer was put at the interface by hand. The potentials have no explicit long-range electrostatics. PET-MAD's energies favour large dipoles more than r²SCAN's do, so it probably exaggerates differences between layers. The slab's free faces can set its gap. The melt's height is fixed by an assumed volume for each oxide, which the added thickness mostly repeats.", "note": "This is one small glass. Its step scatters from glass to glass by 0.6 to 1.2 V, depending on the layer, so only the mean of many is a prediction. A state's shares are of its weight inside VASP's PAW spheres, and another division would give other shares.", "zero_of_the_shifts": "The blank only adds HfO₂ to HfO₂, which should shift nothing, yet its vacuum step lies 0.21 ± 0.05 V from that of the stack with no layer, for an unknown cause. So the zero of these shifts is unsure by about that much, and those from the blank were mostly more negative than the measured ones.", "threshold_shift_of_all_cells_V": {"mean": -0.228, "standard_error": 0.074, "cells": 122, "mean_from_the_stack_with_no_layer": -0.015}, "r2SCAN": {"vacuum_step_hafnia_less_silica_eV": -0.77, "slab_gap_eV": 0.987, "highest_filled_state_shares": {"O": 0.95, "Si": 0.01, "Hf": 0.03, "Ce": 0.01, "Yb": 0.0}, "lowest_empty_state_shares": {"O": 0.02, "Si": 0.0, "Hf": 0.0, "Ce": 0.98, "Yb": 0.0}, "threshold_shift_V": -0.419, "largest_force_left_eV_per_angstrom": 0.786, "dopants": {"Ce": {"effective_coordination_number": 3.4, "oxygen_bond_angstrom": 2.106, "share_of_its_oxygens_on_Si": 0.71, "share_of_its_oxygens_on_Hf": 0.29}, "Yb": {"effective_coordination_number": 5.05, "oxygen_bond_angstrom": 2.176, "share_of_its_oxygens_on_Si": 0.64, "share_of_its_oxygens_on_Hf": 0.45}}, "Si_O_Si_bridges": 39, "oxygens_on_one_Si": 18, "O_O_bonds": 0}, "structure_from_the_learned_potentials": {"cell_angstrom": [10.5, 10.5, 28.0], "elements": "O O Si O O O O O O O Si O O O Si Si O O Si Si O O Si Si O O Si O Si Si O Si Si Si Si Si O Si Si O Si O Si O O O O O Si O O O O O O Si O O O O O O O Si O O Si O O O O O O Hf Hf Hf O O O Hf O O O O O Hf O O O Hf Hf Hf O O O Hf O O O O O Hf O O O O O O O Hf O O O O Hf O Hf O O Hf Hf O O O Hf O O O O O Hf O Hf Hf Hf Hf O Hf O O O Hf O Hf O O Ce Yb O O O Yb O O Ce", "tags": "10100010110100101111011010000011100011111111101011110000100000100001011122112221211122111112122221211212212122121111121221112222222111121112222111111111111", "positions_angstrom": [[4.356, 5.395, 13.044], [10.096, 2.97, 6.103], [9.396, 0.248, 14.044], [10.276, 7.886, 8.226], [8.275, 9.634, 7.583], [0.673, 5.413, 7.345], [8.53, 5.248, 10.303], [6.567, 9.819, 5.438], [1.163, 6.342, 9.791], [1.297, 5.529, 12.183], [7.968, 6.648, 6.452], [3.457, 6.338, 10.791], [10.433, 0.871, 7.648], [6.603, 4.826, 8.444], [0.28, 6.551, 12.984], [10.237, 1.318, 6.093], [3.368, 6.929, 15.244], [8.319, 0.13, 15.252], [6.244, 8.324, 13.163], [2.097, 5.438, 10.772], [8.426, 7.992, 5.596], [3.874, 2.076, 11.215], [3.096, 1.496, 12.54], [3.906, 7.888, 8.002], [9.192, 10.168, 12.372], [9.047, 0.356, 5.469], [1.273, 0.52, 8.479], [5.052, 3.951, 6.623], [8.095, 9.594, 5.97], [8.754, 8.41, 8.535], [8.95, 4.121, 15.517], [4.803, 6.157, 11.709], [3.219, 2.595, 9.831], [2.573, 0.771, 5.939], [4.541, 2.48, 7.074], [5.128, 10.182, 6.103], [0.275, 10.03, 14.389], [8.456, 5.432, 14.669], [8.938, 8.666, 11.726], [10.282, 7.74, 11.948], [7.004, 4.668, 9.987], [9.724, 1.767, 13.567], [2.514, 7.918, 14.275], [2.56, 4.051, 10.135], [1.78, 2.403, 12.817], [2.347, 10.496, 7.374], [5.896, 9.831, 13.596], [4.578, 6.407, 7.853], [9.091, 3.684, 10.039], [10.15, 2.994, 10.958], [5.846, 5.226, 10.918], [7.526, 3.111, 10.156], [7.896, 7.128, 8.021], [5.435, 1.147, 6.785], [3.135, 2.264, 6.277], [9.962, 4.317, 7.066], [7.772, 8.072, 12.651], [4.354, 2.448, 8.68], [2.32, 7.533, 7.764], [6.473, 6.124, 6.095], [8.878, 5.3, 6.342], [1.109, 0.936, 5.258], [3.99, 8.646, 9.424], [0.96, 6.769, 8.239], [9.624, 3.639, 8.512], [4.681, 8.892, 6.989], [5.628, 5.337, 7.246], [1.909, 1.775, 9.319], [3.78, 10.468, 5.179], [8.603, 8.752, 10.129], [2.954, 9.413, 14.873], [0.884, 10.052, 9.727], [5.792, 5.551, 20.81], [7.046, 2.049, 22.391], [5.318, 1.985, 18.365], [5.174, 5.746, 14.8], [8.515, 5.553, 20.997], [5.792, 2.05, 20.809], [5.754, 0.3, 22.766], [3.616, 7.394, 17.256], [5.753, 7.306, 22.766], [9.174, 2.067, 17.424], [3.964, 1.282, 13.851], [4.857, 9.088, 16.872], [0.5, 3.802, 22.758], [9.631, 7.302, 21.284], [2.881, 7.999, 12.726], [10.101, 7.383, 19.134], [4.524, 0.28, 19.206], [8.536, 0.146, 17.31], [8.964, 7.283, 17.359], [7.049, 9.048, 22.391], [2.534, 6.35, 18.488], [3.267, 2.052, 21.006], [5.795, 9.047, 20.808], [9.629, 3.802, 21.283], [0.5, 0.301, 22.759], [10.166, 5.552, 17.273], [8.516, 9.051, 20.998], [4.56, 3.768, 19.176], [7.612, 8.748, 17.854], [4.379, 7.304, 21.296], [10.051, 9.198, 17.045], [8.196, 7.3, 22.814], [2.941, 3.802, 22.818], [4.963, 7.355, 18.981], [5.753, 3.804, 22.766], [9.774, 3.814, 19.194], [8.194, 3.802, 22.81], [1.791, 9.05, 22.391], [1.782, 3.552, 18.525], [0.499, 7.302, 22.759], [8.515, 6.816, 15.489], [1.704, 0.386, 18.366], [5.823, 9.293, 18.644], [6.949, 5.039, 14.264], [8.627, 4.031, 17.537], [0.542, 5.546, 20.802], [6.863, 0.622, 18.3], [1.793, 5.549, 22.39], [7.048, 5.552, 22.391], [2.006, 4.449, 15.185], [4.856, 1.384, 16.524], [5.402, 7.653, 11.92], [9.63, 0.302, 21.285], [3.264, 9.054, 21.006], [2.94, 0.302, 22.821], [3.265, 5.553, 21.004], [0.539, 2.05, 20.804], [8.196, 0.3, 22.813], [4.38, 0.302, 21.297], [9.756, 0.19, 19.129], [5.766, 5.304, 18.629], [0.721, 9.176, 18.769], [4.736, 10.462, 15.128], [4.381, 3.804, 21.294], [2.023, 8.58, 17.323], [0.573, 2.025, 18.447], [9.603, 5.552, 13.482], [0.541, 9.047, 20.804], [8.512, 2.051, 20.997], [1.793, 2.051, 22.39], [2.939, 7.302, 22.819], [0.953, 5.291, 18.77], [5.898, 7.496, 14.5], [2.34, 0.148, 11.952], [0.656, 3.336, 14.664], [0.312, 1.229, 11.705], [0.967, 1.864, 16.339], [4.944, 5.702, 16.84], [6.71, 3.52, 17.913], [1.418, 10.326, 16.085], [0.995, 7.288, 14.251], [7.66, 5.879, 18.131], [2.438, 8.769, 10.831]]}, "structure_after_r2SCAN": {"cell_angstrom": [10.5, 10.5, 28.0], "elements": "O O Si O O O O O O O Si O O O Si Si O O Si Si O O Si Si O O Si O Si Si O Si Si Si Si Si O Si Si O Si O Si O O O O O Si O O O O O O Si O O O O O O O Si O O Si O O O O O O Hf Hf Hf O O O Hf O O O O O Hf O O O Hf Hf Hf O O O Hf O O O O O Hf O O O O O O O Hf O O O O Hf O Hf O O Hf Hf O O O Hf O O O O O Hf O Hf Hf Hf Hf O Hf O O O Hf O Hf O O Ce Yb O O O Yb O O Ce", "tags": "10100010110100101111011010000011100011111111101011110000100000100001011122112221211122111112122221211212212122121111121221112222222111121112222111111111111", "positions_angstrom": [[4.223, 5.189, 12.856], [10.096, 2.97, 6.103], [9.532, 0.101, 14.052], [10.276, 7.886, 8.226], [8.275, 9.634, 7.583], [0.673, 5.413, 7.345], [8.481, 5.1, 10.364], [6.567, 9.819, 5.438], [1.136, 6.29, 9.776], [1.258, 5.381, 12.134], [7.968, 6.648, 6.452], [3.43, 6.291, 10.671], [10.433, 0.871, 7.648], [6.603, 4.826, 8.444], [0.197, 6.359, 12.943], [10.237, 1.318, 6.093], [3.382, 6.636, 15.2], [8.473, -0.068, 15.267], [6.268, 7.912, 13.198], [2.078, 5.371, 10.74], [8.426, 7.992, 5.596], [3.943, 1.977, 11.182], [3.229, 1.342, 12.512], [3.906, 7.888, 8.002], [9.194, 10.046, 12.408], [9.047, 0.356, 5.469], [1.273, 0.52, 8.479], [5.052, 3.951, 6.623], [8.095, 9.594, 5.97], [8.754, 8.41, 8.535], [9.132, 3.795, 15.385], [4.754, 6.017, 11.61], [3.242, 2.546, 9.84], [2.573, 0.771, 5.939], [4.541, 2.48, 7.074], [5.128, 10.182, 6.103], [0.374, 9.765, 14.319], [8.401, 5.025, 14.57], [8.932, 8.55, 11.744], [10.293, 7.627, 11.956], [6.975, 4.537, 9.963], [9.986, 1.608, 13.664], [2.531, 7.639, 14.244], [2.56, 3.978, 10.156], [1.936, 2.28, 12.843], [2.347, 10.496, 7.374], [6.003, 9.402, 13.762], [4.578, 6.407, 7.853], [9.063, 3.564, 10.022], [10.102, 2.826, 10.929], [5.762, 5.014, 10.86], [7.502, 2.976, 10.036], [7.896, 7.128, 8.021], [5.435, 1.147, 6.785], [3.135, 2.264, 6.277], [9.962, 4.317, 7.066], [7.795, 7.841, 12.618], [4.354, 2.448, 8.68], [2.32, 7.533, 7.764], [6.473, 6.124, 6.095], [8.878, 5.3, 6.342], [1.109, 0.936, 5.258], [3.977, 8.64, 9.43], [0.96, 6.769, 8.239], [9.624, 3.639, 8.512], [4.681, 8.892, 6.989], [5.628, 5.337, 7.246], [1.928, 1.741, 9.329], [3.78, 10.468, 5.179], [8.62, 8.71, 10.14], [3.037, 9.141, 14.803], [0.909, 10.012, 9.71], [5.992, 5.226, 20.679], [7.247, 1.724, 22.26], [5.537, 1.676, 18.291], [4.953, 5.115, 14.696], [8.715, 5.228, 20.866], [5.993, 1.724, 20.678], [5.955, -0.025, 22.635], [3.797, 7.113, 17.176], [5.953, 6.98, 22.635], [9.505, 1.731, 17.328], [4.136, 1.014, 13.77], [5.01, 8.778, 16.792], [0.7, 3.476, 22.627], [9.831, 6.976, 21.154], [2.806, 7.79, 12.675], [10.244, 7.04, 19.0], [4.719, -0.039, 19.093], [8.73, -0.18, 17.284], [9.102, 6.953, 17.198], [7.249, 8.722, 22.26], [2.597, 6.247, 18.476], [3.467, 1.727, 20.875], [5.995, 8.721, 20.677], [9.83, 3.476, 21.152], [0.701, -0.025, 22.628], [10.403, 5.244, 17.068], [8.717, 8.725, 20.867], [4.78, 3.458, 19.06], [7.783, 8.423, 17.735], [4.579, 6.979, 21.165], [10.221, 8.859, 16.938], [8.396, 6.974, 22.684], [3.142, 3.476, 22.687], [5.15, 7.041, 18.882], [5.954, 3.478, 22.636], [9.969, 3.536, 19.068], [8.394, 3.476, 22.679], [1.992, 8.725, 22.26], [1.959, 3.332, 18.355], [0.7, 6.976, 22.628], [8.46, 6.404, 15.435], [1.798, 0.09, 18.254], [6.011, 8.973, 18.542], [6.872, 4.522, 14.319], [8.828, 3.682, 17.371], [0.743, 5.22, 20.671], [7.06, 0.3, 18.23], [1.993, 5.224, 22.259], [7.248, 5.226, 22.26], [3.13, 3.937, 14.997], [5.026, 1.106, 16.476], [5.413, 7.475, 11.85], [9.83, -0.023, 21.154], [3.465, 8.728, 20.875], [3.141, -0.023, 22.69], [3.466, 5.228, 20.873], [0.74, 1.724, 20.673], [8.396, -0.025, 22.682], [4.581, -0.023, 21.166], [9.927, -0.175, 19.048], [5.98, 4.987, 18.486], [0.916, 8.811, 18.637], [4.82, 10.179, 15.112], [4.581, 3.478, 21.163], [2.223, 8.353, 17.182], [0.786, 1.774, 18.432], [9.476, 5.379, 13.34], [0.742, 8.721, 20.673], [8.713, 1.725, 20.866], [1.994, 1.726, 22.259], [3.139, 6.976, 22.688], [1.097, 5.059, 18.649], [5.84, 6.876, 14.331], [2.42, 0.029, 11.921], [1.314, 3.255, 14.805], [0.364, 1.153, 11.773], [1.346, 1.708, 16.199], [5.028, 5.406, 16.791], [6.928, 3.185, 17.784], [1.534, 10.064, 16.001], [1.006, 6.959, 14.246], [7.885, 5.518, 18.026], [2.409, 8.672, 10.821]]}, "run_times": ["melt and quench of 2 cells with the learned potential PET-MAD, 64 runs (155 atoms): 1,972 to 4,486 s each on 4 vCPUs (AMD EPYC, Intel Xeon).", "r²SCAN relaxation in VASP, 128 runs (155 atoms): 1,279 to 12,850 s each on 16 vCPUs (AMD EPYC, Intel Xeon).", "HSE06 single point in VASP, 4 runs (155 atoms): 1,274 to 2,523 s each on 16 vCPUs (AMD EPYC, Intel Xeon)."]}